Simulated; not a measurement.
{"formula": "La4B4Cl5", "space_group": "C2/m", "property": "electric field gradients and quadrupole couplings", "method": {"name": "r²SCAN", "program": "dft", "known_error": "In our tests on 74 crystals, 83 quadrupole couplings of various elements lay typically 10% from the measured ones, and within 25% four times in five, though small ones can be far off."}, "notes": ["The gradients are for atoms at rest. Vzz is the tensor's principal value of largest size. A coupling is the size of eQVzz/h, for the isotope's tabulated quadrupole moment Q (Stone, IAEA, INDC(NDS)-0833, 2021). A site's number counts its element's sites in the structure's order."], "caution": "Some of these results are doubtful; see the notes after them.", "values": {"sites": {"La1": {"Vzz_1e21_V_per_m2": -11.9, "asymmetry": 0.03, "isotope": "139La", "quadrupole_coupling_size_MHz": 59.4, "highest_NQR_line_MHz": 12.7}, "La2": {"Vzz_1e21_V_per_m2": 15.1, "asymmetry": 0.33, "isotope": "139La", "quadrupole_coupling_size_MHz": 75.1, "highest_NQR_line_MHz": 15.9}, "B1": {"Vzz_1e21_V_per_m2": 1.53, "asymmetry": 0.94, "isotope": "11B", "quadrupole_coupling_size_MHz": 1.5, "highest_NQR_line_MHz": 0.854}, "B2": {"Vzz_1e21_V_per_m2": -0.86, "asymmetry": 0.79, "isotope": "11B", "quadrupole_coupling_size_MHz": 0.845, "highest_NQR_line_MHz": 0.464}, "Cl1": {"Vzz_1e21_V_per_m2": -6.85, "asymmetry": 0.1, "Vzz_axis": "along a", "isotope": "35Cl", "quadrupole_coupling_size_MHz": 13.5, "highest_NQR_line_MHz": 6.78}, "Cl2": {"Vzz_1e21_V_per_m2": -2.38, "asymmetry": 0.12, "Vzz_axis": "at 74° to its shortest bond (to La)", "isotope": "35Cl", "quadrupole_coupling_size_MHz": 4.71, "highest_NQR_line_MHz": 2.36}, "Cl3": {"Vzz_1e21_V_per_m2": 1.45, "asymmetry": 0.22, "Vzz_axis": "towards a neighbouring La", "isotope": "35Cl", "quadrupole_coupling_size_MHz": 2.87, "highest_NQR_line_MHz": 1.44}}}, "structure": {"cell": {"a": 16.796, "b": 4.27, "c": 9.365, "beta": 120.67}, "sites": [["La", "4i", 0.1604, 0, 0.2368], ["La", "4i", 0.4397, 0, 0.2036], ["B", "4g", 0, 0.3149, 0], ["B", "4i", 0.0239, 0, 0.9225], ["Cl", "2c", 0, 0, 0.5], ["Cl", "4i", 0.248, 0, 0.8498], ["Cl", "4i", 0.3503, 0, 0.5548]], "relaxed_in": "r²SCAN", "starting_structure": "a calculated one from the Materials Project"}, "ground_state": {"method": "r²SCAN", "program": "dft", "energy_above_hull_meV_per_atom": 0, "magnetic_order": "none"}, "notes_on_the_results": {"notes": ["By Löwdin's projections, Cl1's p orbital along the axis of Vzz holds 1.92 electrons, and the two across it 1.80 each on average; Cl2's p orbital along the axis of Vzz holds 1.85 electrons, and the two across it 1.81 each on average; Cl3's p orbital along the axis of Vzz holds 1.78 electrons, and the two across it 1.82 each on average. These counts move charge from anions to cations, so they compare only between sites with like neighbours, and to about 0.03 electron. In our tests an imbalance of under 0.2 electron followed the gradient poorly.", "At La1, La2, B1 and B2, a coarser mesh of k-points may change the gradient by up to a quarter, or by 0.04 × 10²¹ V/m² where it is small.", "Where the asymmetry is near 1, Vzz's sign and axis say little."]}, "run_times": {"this_property": ["r²SCAN single point with electric field gradients, 2 runs (13 atoms): 12 s (360 k-points) and 20 s (675 k-points) on 16 vCPUs (AMD EPYC).", "r²SCAN single point (13 atoms, 360 k-points): 16 s on 16 vCPUs (AMD EPYC).", "Together these used 13 vCPU-minutes."]}}